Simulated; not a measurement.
{"formula": "CoNi3Rh", "space_group": "C2/c", "property": "magnetic ground state among collinear orders", "method": {"name": "r²SCAN", "program": "dft", "known_error": "On metals of V to Ni other than oxides and halides in our tests, it told rightly whether a magnet has a net moment or is an antiferromagnet in 82 of 96, made strong magnets' net moments 14% too large on average, and gave moments to 13 of 22 that have no magnetic order. Its competing phases and elements may have used any of our builds. Put on one zero, their energies agreed within 0.13 meV per atom in nine of ten, but about one magnetic run in fifty ended in another state."}, "notes": ["The moments are spins alone, and a site's is that within a sphere whose radius is about 0.4 of its atom's shortest bond.", "A label such as Ni1 counts that element's sites, in the structure's order.", "Moments that are too large can reverse the polarisation's sign, as they do in iron.", "r²SCAN puts the magnetic metals Cr, Fe and Co too low in energy beside many of their compounds, so one that has been made can seem unstable, most of all where that element is among its competing phases.", "In our tests r²SCAN made most magnetic metals' net moments too large, a few by over half. A weak moment can be several times too large, and even a large one may not be real."], "caution": "Some of these results are doubtful; see the notes after them.", "structure": {"cell": {"a": 11.305, "b": 7.06, "c": 8.006, "beta": 134.67}, "sites": [["Co", "8f", 0.1029, 0.124, 0.1526], ["Ni", "8f", 0.1032, 0.375, 0.6503], ["Ni", "8f", 0.2019, 0.125, 0.5555], ["Ni", "8f", 0.2015, 0.3749, 0.0528], ["Rh", "4e", 0, 0.3732, 0.25], ["Rh", "4e", 0, 0.8765, 0.25]], "relaxed_in": "r²SCAN", "starting_structure": "a calculated one from the Alexandria database"}, "values": {"magnetic_order": "ferromagnetic", "kind_of_order_is_decided_in_this_method": true, "net_moment_μB_per_formula_unit": 5.04, "magnetisation_T": 1.03, "site_moments_μB": {"Co": 2.09, "Ni1": 0.83, "Ni2": 0.84, "Ni3": 0.83, "Rh1": 0.83, "Rh2": 0.82}, "spin_polarisation_at_fermi_level_percent": -67, "list_of_orders": [{"order": "parallel spins", "energy_meV_per_magnetic_atom": 0}, {"order": "spins opposed in none of the Ni1–Ni2 pairs at 2.48 Å, half of the Co–Ni1 pairs at 2.48 Å, half of the Co–Ni2 pairs at 2.49 Å and all of the Co–Co pairs at 3.60 Å", "energy_meV_per_magnetic_atom": 86}, {"order": "spins opposed in none of the Ni1–Ni2 pairs at 2.48 Å, half of the Co–Ni1 pairs at 2.48 Å, half of the Co–Ni2 pairs at 2.49 Å and none of the Co–Co pairs at 3.60 Å", "energy_meV_per_magnetic_atom": 89}, {"order": "spins opposed in all of the Ni1–Ni2 pairs at 2.48 Å, none of the Co–Ni1 pairs at 2.48 Å, half of the Co–Ni2 pairs at 2.49 Å and none of the Co–Co pairs at 3.60 Å (0.4 μB on only 2/3 of the Ni and 0.2 to 0.5 μB on Rh)", "energy_meV_per_magnetic_atom": 119}]}, "ground_state": {"method": "r²SCAN", "program": "dft", "energy_above_hull_meV_per_atom": 14}, "notes_on_the_results": {"notes": ["By their coarse meshes of k-points, the list's energies can be several meV off.", "The polarisation is averaged over about 0.1 eV, and is negative since it favours the minority spin.", "This is the lowest state found from 49 collinear starts. The list's distances and energies, per Co or Ni atom, are from rougher runs with fewer k-points, on the structure relaxed from parallel spins. With the two compared states relaxed and with the full k-points, the best other state lies 82 meV per Co or Ni atom higher. The list leaves out further states, from +119 up.", "The ground state leaves out spin–orbit coupling, which is strong on Rh, and can change or remove the moments, and with them the order and any gap."]}}